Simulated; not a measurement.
{"formula": "TiTa5Nb4", "space_group": "C2/m", "property": "electric field gradients and quadrupole couplings", "method": {"name": "r²SCAN", "program": "dft", "known_error": "In our tests on 74 crystals, 83 quadrupole couplings of various elements lay typically 10% from the measured ones, and within 25% four times in five, though small ones can be far off."}, "notes": ["The gradients are for atoms at rest. Vzz is the tensor's principal value of largest size. A coupling is the size of eQVzz/h, for the isotope's tabulated quadrupole moment Q (Stone, IAEA, INDC(NDS)-0833, 2021). A site's number counts its element's sites in the structure's order.", "Spin–orbit coupling is left out, which can move the gradients at and beside Ta. In our tests it moved some heavy elements' by next to nothing, and Bi's in Bi₂Se₃ by over half."], "caution": "Some of these results are doubtful; see the notes after them.", "values": {"sites": {"Ti": {"Vzz_1e21_V_per_m2": -0.76, "asymmetry": 0.87, "isotope": "49Ti", "quadrupole_coupling_size_MHz": 4.54, "highest_NQR_line_MHz": 0.895}, "Ta1": {"Vzz_1e21_V_per_m2": 5.77, "asymmetry": 0.67, "isotope": "181Ta", "quadrupole_coupling_size_MHz": 443, "highest_NQR_line_MHz": 90.4}, "Ta2": {"Vzz_1e21_V_per_m2": 5.08, "asymmetry": 0.03, "isotope": "181Ta", "quadrupole_coupling_size_MHz": 389, "highest_NQR_line_MHz": 83.4}, "Ta3": {"Vzz_1e21_V_per_m2": 3.6, "asymmetry": 0.0, "isotope": "181Ta", "quadrupole_coupling_size_MHz": 276, "highest_NQR_line_MHz": 59.2}, "Nb1": {"Vzz_1e21_V_per_m2": -2.35, "asymmetry": 0.61, "Vzz_axis": "at 84° to its shortest bond (to Nb)", "isotope": "93Nb", "quadrupole_coupling_size_MHz": 18.2, "highest_NQR_line_MHz": 2.93}, "Nb2": {"Vzz_1e21_V_per_m2": -2.49, "asymmetry": 0.57, "Vzz_axis": "at 35° to its shortest bond (to Ta)", "isotope": "93Nb", "quadrupole_coupling_size_MHz": 19.3, "highest_NQR_line_MHz": 3.13}}}, "structure": {"cell": {"a": 13.646, "b": 4.652, "c": 5.712, "beta": 98.44}, "sites": [["Ti", "2a", 0, 0, 0], ["Ta", "2c", 0, 0, 0.5], ["Ta", "4i", 0.1995, 0, 0.8993], ["Ta", "4i", 0.4021, 0, 0.2913], ["Nb", "4i", 0.1995, 0, 0.3964], ["Nb", "4i", 0.3996, 0, 0.7954]], "relaxed_in": "r²SCAN", "starting_structure": "a calculated one from the Alexandria database"}, "ground_state": {"method": "r²SCAN", "program": "dft", "energy_above_hull_meV_per_atom": 25, "magnetic_order": "none"}, "notes_on_the_results": {"notes": ["By Löwdin's projections, Nb1's d orbitals hold 4.42 electrons, and dxy + dx²−y² − (dxz + dyz)/2 − dz² is −0.01, with z along the axis of Vzz; Nb2's d orbitals hold 4.43 electrons, and dxy + dx²−y² − (dxz + dyz)/2 − dz² is −0.03, with z along the axis of Vzz. These counts move charge from anions to cations, so they compare only between sites with like neighbours, and to about 0.03 electron. A positive imbalance makes Vzz more positive, but uneven p orbitals, which aren't counted, often outweigh it.", "At Ti, Ta1, Ta2 and Ta3, a coarser mesh of k-points may change the gradient by up to a quarter, or by 0.04 × 10²¹ V/m² where it is small.", "Where the asymmetry is near 1, Vzz's sign and axis say little."]}, "run_times": {"this_property": ["r²SCAN single point with electric field gradients, 2 runs (10 atoms): 21 s (1,152 k-points) and 44 s (2,376 k-points) on 16 vCPUs (AMD EPYC).", "r²SCAN single point (10 atoms, 576 k-points): 19 s on 16 vCPUs (AMD EPYC).", "Together these used 22 vCPU-minutes."]}}